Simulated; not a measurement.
{"formula": "CaPaBr6", "space_group": "C2/m", "property": "Bader charges", "method": {"name": "r²SCAN+rVV10, with Bader's analysis of the density", "program": "our DFT code", "known_error": "In our tests on over 100 crystals, our DFT code's and VASP's mean charges of an element differed by 0.01 e in the median, and by about 0.3 e at most, in perchlorates, where our DFT code's match a calculation with all the electrons."}, "notes": ["A Bader charge is not an oxidation state: in a salt it's usually smaller, and in an alloy it also counts how the atoms share the space.", "Our own script averages the atoms' charges, and gives any maximum of the density on a bond between two like atoms of a non-metal or metalloid to those atoms.", "The values leave out spin–orbit coupling.", "The remaining notes are on the crystal's structure and ground state.", "Few compounds of Pa have been made, so a missing competing phase is likelier than usual.", "A partly filled 5f shell has several states in r²SCAN, and a calculation can end in one that is up to 0.1 eV per atom above the lowest, with another gap and another ranking of the magnetic orders.", "r²SCAN puts the filled 5f levels of protactinium too high and the empty ones too low, so the real gap may be much wider than r²SCAN's, as it was by 1.5 to 2 eV in our tests of three dioxides.", "With spin–orbit coupling a gap in r²SCAN+rVV10 is usually too narrow, so it needn't be nearer the real one than the gap without.", "r²SCAN+rVV10 can choose the wrong magnetic order, or give one to a crystal that really has none."], "caution": "The crystal's structure or ground state is in some doubt; see the notes after the results.", "values": {"mean_charges_e": {"Ca": 1.57, "Pa": 2.33, "Br": -0.65}, "mean_basin_volumes_Å3": {"Ca": 13.8, "Pa": 20.7, "Br": 40.0}}, "structure": {"cell": {"a": 7.051, "b": 11.718, "c": 7.032, "beta": 107.21}, "sites": [["Ca", "2a", 0, 0, 0], ["Pa", "2d", 0, 0.5, 0.5], ["Br", "4i", 0.2494, 0, 0.7407], ["Br", "8j", 0.2407, 0.3348, 0.7476]], "relaxed_in": "r²SCAN+rVV10", "starting_structure": "a calculated one from the Open Quantum Materials Database"}, "ground_state": {"method": "r²SCAN+rVV10", "program": "our DFT code", "energy_above_hull_meV_per_atom": 21, "magnetic_order": "ferromagnetic", "kind_of_order_is_decided_in_this_method": false}, "notes_on_the_results": {"notes": ["The remaining notes are on the crystal's structure and ground state.", "The ground state's moments on protactinium are the spins alone, without the orbital moments that spin–orbit coupling brings. The real moments on protactinium, and their order, may be quite different, or they may vanish.", "The magnetic order is undecided, since the lowest states are too close to rank with confidence.", "The gap depends on the order: in r²SCAN+rVV10 and on the same k-points, another state, with opposed spins and no net moment, has a gap that is 0.07 eV wider."]}, "run_times": {"this_property": ["Our DFT code, r²SCAN+rVV10 single point with Bader charges (8 atoms, 192 k-points, spin-polarised): 34 s on 16 vCPUs (Intel Xeon)."]}}